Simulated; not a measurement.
{"series": "Loss of an alkene from OiPr in MH2(OiPr), in the gas", "what_changes": "the central atom, M", "about": "These values are gathered from the members' own records, and the series may have further members that aren't given here. A pair of members is compared in the methods that have both. The methods disagree on it if two put it in opposite orders, each by more than any stated margin, and it's otherwise too close to tell if one is within that margin. Signs are counted likewise. A percentage is null where the mean size is within the margin. Agreement between methods doesn't show that they're right.", "quantities": [{"quantity": "the reaction's enthalpy at 298 K, in kJ/mol", "methods_and_checks": ["Single points, in Gaussian bases, on PBE0-D3(BJ) structures, with shared vibrational and spin–orbit terms. CCSD(T) is in a triple-zeta basis, with MP2's correction to quadruple zeta. A member may never have been made. The check that follows covers only the members that are marked as within it. On 16 measured enthalpies of reductive elimination (of H2, CH4, SiH4 or a halogen, mostly from groups 13 and 14), ωB97M-V is off by a mean of 11 kJ/mol (3.7%), and passes the marks that were set beforehand."], "members": [{"member": "BH2(OiPr)", "ωB97M-V": 69.3, "PBE0-D3(BJ)": 77.3, "r²SCAN-D4": 73.6, "ωB97M(2)": 71.5, "CCSD(T)": 66.0}, {"member": "AlH2(OiPr)", "ωB97M-V": 56.9, "PBE0-D3(BJ)": 65.8, "r²SCAN-D4": 61.2, "ωB97M(2)": 58.6, "CCSD(T)": 53.1}, {"member": "GaH2(OiPr)", "ωB97M-V": 58.3, "PBE0-D3(BJ)": 67.0, "r²SCAN-D4": 63.4, "ωB97M(2)": 61.2, "CCSD(T)": 56.5}, {"member": "InH2(OiPr)", "ωB97M-V": 56.3, "PBE0-D3(BJ)": 65.4, "r²SCAN-D4": 61.6, "ωB97M(2)": 59.3, "CCSD(T)": 55.2}, {"member": "PH2(OiPr)", "ωB97M-V": 73.3, "PBE0-D3(BJ)": 81.2, "r²SCAN-D4": 76.6, "ωB97M(2)": 76.3, "CCSD(T)": 70.6}, {"member": "AsH2(OiPr)", "ωB97M-V": 68.6, "PBE0-D3(BJ)": 77.1, "r²SCAN-D4": 73.0, "ωB97M(2)": 72.2, "CCSD(T)": 67.7}, {"member": "SbH2(OiPr)", "ωB97M-V": 64.4, "PBE0-D3(BJ)": 73.2, "r²SCAN-D4": 68.3, "ωB97M(2)": 68.1, "CCSD(T)": 64.0}, {"member": "BiH2(OiPr)", "ωB97M-V": 63.8, "PBE0-D3(BJ)": 72.7, "r²SCAN-D4": 67.9, "ωB97M(2)": 67.8, "CCSD(T)": 63.8}], "agreement": {"margin": 4.0, "all methods": {"on_each_member's_sign": {"agree": 8, "disagree": 0}, "on_each_pair's_order": {"agree": 17, "disagree": 0, "too_close_to_tell": 11}}, "PBE0-D3(BJ) against ωB97M-V": {"on_each_member's_sign": {"agree": 8, "disagree": 0}, "on_each_pair's_order": {"agree": 21, "disagree": 0, "too_close_to_tell": 7}, "mean_difference": 8.6, "mean_absolute_difference_as_percent_of_the_mean_size": 13.5, "mean_absolute_difference_in_changes_between_members_as_percent_of_their_mean_size": 6.7}, "r²SCAN-D4 against ωB97M-V": {"on_each_member's_sign": {"agree": 8, "disagree": 0}, "on_each_pair's_order": {"agree": 21, "disagree": 0, "too_close_to_tell": 7}, "mean_difference": 4.34, "mean_absolute_difference_as_percent_of_the_mean_size": 6.8, "mean_absolute_difference_in_changes_between_members_as_percent_of_their_mean_size": 9.8}, "ωB97M(2) against ωB97M-V": {"on_each_member's_sign": {"agree": 8, "disagree": 0}, "on_each_pair's_order": {"agree": 20, "disagree": 0, "too_close_to_tell": 8}, "mean_difference": 3.01, "mean_absolute_difference_as_percent_of_the_mean_size": 4.7, "mean_absolute_difference_in_changes_between_members_as_percent_of_their_mean_size": 12.1}, "CCSD(T) against ωB97M-V": {"on_each_member's_sign": {"agree": 8, "disagree": 0}, "on_each_pair's_order": {"agree": 17, "disagree": 0, "too_close_to_tell": 11}, "mean_difference": -1.75, "mean_absolute_difference_as_percent_of_the_mean_size": 2.7, "mean_absolute_difference_in_changes_between_members_as_percent_of_their_mean_size": 22.2}}}, {"quantity": "the saddle point's enthalpy over the separate reactants at 298 K, in kJ/mol", "methods_and_checks": ["Single points, in Gaussian bases, on PBE0-D3(BJ) structures, with shared vibrational and spin–orbit terms. CCSD(T) is in a triple-zeta basis, with MP2's correction to quadruple zeta. A member may never have been made. The check that follows covers only the members that are marked as within it. A check on 9 measured activation energies (of β-hydride elimination from alkyls of B, Al and Ga, and of the decay of SiH4, Si2H6 and GeH4) missed its marks, as only 5 gave a saddle in PBE0. With ωB97M-V added for such saddles, 9 of the same cases give one, and ωB97M-V is off by a mean of 10 kJ/mol (6.3%), and most on Si2H6, whose saddle lies under its products. Its changes between like molecules are 83% off, and too few are clear for a verdict."], "members": [{"member": "BH2(OiPr)", "ωB97M-V": 250.7, "PBE0-D3(BJ)": 241.6, "r²SCAN-D4": 222.3, "ωB97M(2)": 255.6, "CCSD(T)": 258.9}, {"member": "AlH2(OiPr)", "ωB97M-V": 259.0, "PBE0-D3(BJ)": 253.6, "r²SCAN-D4": 238.0, "ωB97M(2)": 260.7, "CCSD(T)": 265.1}, {"member": "GaH2(OiPr)", "ωB97M-V": 257.1, "PBE0-D3(BJ)": 250.2, "r²SCAN-D4": 235.5, "ωB97M(2)": 257.9, "CCSD(T)": 261.0}, {"member": "InH2(OiPr)", "ωB97M-V": 251.1, "PBE0-D3(BJ)": 243.3, "r²SCAN-D4": 233.5, "ωB97M(2)": 253.3, "CCSD(T)": 254.1}, {"member": "PH2(OiPr)", "ωB97M-V": 245.3, "PBE0-D3(BJ)": 232.2, "r²SCAN-D4": 211.8, "ωB97M(2)": 248.1, "CCSD(T)": 250.0}, {"member": "AsH2(OiPr)", "ωB97M-V": 250.5, "PBE0-D3(BJ)": 240.0, "r²SCAN-D4": 222.3, "ωB97M(2)": 251.1, "CCSD(T)": 253.5}, {"member": "SbH2(OiPr)", "ωB97M-V": 249.3, "PBE0-D3(BJ)": 239.3, "r²SCAN-D4": 222.7, "ωB97M(2)": 249.0, "CCSD(T)": 251.4}, {"member": "BiH2(OiPr)", "ωB97M-V": 249.6, "PBE0-D3(BJ)": 232.7, "r²SCAN-D4": 220.1, "ωB97M(2)": 249.8, "CCSD(T)": 246.7}], "agreement": {"margin": 4.0, "all methods": {"on_each_member's_sign": {"agree": 8, "disagree": 0}, "on_each_pair's_order": {"agree": 12, "disagree": 1, "too_close_to_tell": 15}}, "PBE0-D3(BJ) against ωB97M-V": {"on_each_member's_sign": {"agree": 8, "disagree": 0}, "on_each_pair's_order": {"agree": 15, "disagree": 0, "too_close_to_tell": 13}, "mean_difference": -9.96, "mean_absolute_difference_as_percent_of_the_mean_size": 4.0, "mean_absolute_difference_in_changes_between_members_as_percent_of_their_mean_size": 86.3}, "r²SCAN-D4 against ωB97M-V": {"on_each_member's_sign": {"agree": 8, "disagree": 0}, "on_each_pair's_order": {"agree": 15, "disagree": 0, "too_close_to_tell": 13}, "mean_difference": -25.8, "mean_absolute_difference_as_percent_of_the_mean_size": 10.3, "mean_absolute_difference_in_changes_between_members_as_percent_of_their_mean_size": 125.9}, "ωB97M(2) against ωB97M-V": {"on_each_member's_sign": {"agree": 8, "disagree": 0}, "on_each_pair's_order": {"agree": 13, "disagree": 0, "too_close_to_tell": 15}, "mean_difference": 1.61, "mean_absolute_difference_as_percent_of_the_mean_size": 0.7, "mean_absolute_difference_in_changes_between_members_as_percent_of_their_mean_size": 39.5}, "CCSD(T) against ωB97M-V": {"on_each_member's_sign": {"agree": 8, "disagree": 0}, "on_each_pair's_order": {"agree": 13, "disagree": 0, "too_close_to_tell": 15}, "mean_difference": 3.51, "mean_absolute_difference_as_percent_of_the_mean_size": 1.7, "mean_absolute_difference_in_changes_between_members_as_percent_of_their_mean_size": 74.3}}}]}